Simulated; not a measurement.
{"formula": "Te", "space_group": "P3_121", "property": "Raman spectrum", "method": {"name": "harmonic modes at Γ, from force constants by displacements in r²SCAN+rVV10, and Born charges and Raman tensors by perturbation theory in r²SCAN, with Placzek's formula for a powder's areas at 532 nm and 300 K, off resonance", "program": "The DFT code, with our own scripts for the modes, their symmetries and their areas", "known_error": "In our tests on 40 insulators, half of 110 measured Raman lines were met within 1.4%, and nine in ten within 7%."}, "notes": ["Strongest means of largest area. Widths aren't calculated, and a narrow line may stand taller.", "Polar modes are given at their transverse frequencies, with only the Raman area that is scattered near those. Their longitudinal and oblique waves scatter at other frequencies, and are left out of the lines, the total and the shares.", "Stability away from Γ wasn't calculated.", "The values leave out spin–orbit coupling.", "The remaining notes are on the crystal's structure and ground state.", "The ground state's two gaps alone don't show whether spin–orbit coupling has inverted the bands.", "With spin–orbit coupling a gap in r²SCAN+rVV10 is usually too narrow, unless the bands are inverted, so it needn't be nearer the real one than the gap without."], "caution": "Some of these results are doubtful; see the notes after them.", "values": {"lines_allowed_by_symmetry": 3, "strongest_line_cm-1": null, "strongest_line_percent_of_area": null, "strongest_line_efficiency_1e-9_per_cm_per_sr": null, "total_efficiency_1e-9_per_cm_per_sr": null, "lines": [{"frequency_cm-1": 89, "symmetry": "E", "area_percent_of_strongest": null}, {"frequency_cm-1": 117, "symmetry": "A1", "area_percent_of_strongest": null, "kinetic_energy_and_motion": "stretches Te–Te"}, {"frequency_cm-1": 137, "symmetry": "E", "area_percent_of_strongest": null, "kinetic_energy_and_motion": "stretches Te–Te"}], "optical_modes_by_where_symmetry_allows_them": {"Raman": "A1", "infrared": "A2", "Raman and infrared": "2E"}, "mean_electronic_permittivity": 32.78}, "measured": ["The measured highest Raman-active phonon that isn't an LO mode is 141 cm⁻¹, at room temperature, by Raman scattering (quoted by Churchill et al., Nanoscale Research Letters, 2017).", "A measured frequency includes anharmonicity, which a harmonic one leaves out, and a mode that the measurement doesn't see can lie higher.", "Measured: electronic permittivity 38 (along c, 298 K).", "Measured: electronic permittivity 23 (in the basal plane, handbook value)."], "structure": {"cell": {"a": 4.466, "c": 5.949}, "sites": [["Te", "3a", 0.2649, 0, "1/3"]], "relaxed_in": "r²SCAN+rVV10", "starting_structure": "a measured one from the Crystallography Open Database"}, "ground_state": {"method": "r²SCAN+rVV10", "program": "dft", "energy_above_hull_meV_per_atom": 0, "magnetic_order": "none"}, "notes_on_the_results": {"notes": ["In r²SCAN+rVV10 the least direct gap is only 0.33 eV, which is too small for us to rely on a response of third order. So the lines' areas are unsettled, and nothing that rests on them counts as a value.", "This crystal's measured lines, matched by symmetry and order, are as quoted by Kamaraju et al. (arXiv:1011.0090).", "By the unsettled areas, the line of largest area, at 137 cm⁻¹ and of symmetry E, has an efficiency of 3639487 × 10⁻⁹ per cm and steradian, and 48% of the area of all the transverse lines. Together, they have 7505780 in the same unit.", "The line at 117 cm⁻¹ is 98% as strong as the strongest, so a small error could make them change places.", "With a least direct gap of only 0.33 eV in r²SCAN+rVV10, the Raman strengths are rough, and in our test a gap of 1.2 eV gave ZnO the wrong strongest line. They grow fast as a gap narrows, so any error in the gap shows in them, and a laser of 2.33 eV that is near the real gap, or above it, gives other strengths, by resonance.", "The remaining notes are on the crystal's structure and ground state.", "Learned potentials relaxed some other structures of this formula and put them higher, and DFT didn't calculate them, so one may still be lower.", "In r²SCAN+rVV10, a gap as narrow as this crystal's is often half the real one, or less."]}, "run_times": {"this_property": ["r²SCAN+rVV10 finite-difference Γ-point phonons with their ground state (3 atoms, 525 k-points): 44 s on 16 vCPUs (Intel Xeon).", "r²SCAN DFPT permittivity and Born charges with their ground state (3 atoms, 525 k-points, 3,360-point k-mesh for the field's response in a reduced basis): 4.3 min on 16 vCPUs (Intel Xeon).", "r²SCAN DFPT Raman tensors and χ⁽²⁾ with their ground state (3 atoms, 100 k-points, 1,960-point k-mesh for the field's response in a reduced basis): 15 min on 16 vCPUs (Intel Xeon).", "Together these used 5.4 vCPU-hours."]}}